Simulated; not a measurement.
{"material": "amorphous Al₃₈La₃₇Si₂₅ oxide", "family": "silicate glasses and oxynitrides", "design": {"base": "Si", "second": "La", "second_percent": 37, "third": "Al", "third_percent": 38, "fourth": null, "fourth_percent": 0, "nitrogen": 0}, "nominal_atomic_percent": {"Al": 14.48, "La": 14.1, "O": 61.9, "Si": 9.52}, "method": "One cell of this glass, which learned potentials quenched from the melt and DFT then relaxed. One cell's values scatter about the glass's. Springs kept the hot anions from pairing. So fast a quench leaves more disorder than a real glass has, and the composition may really crystallise or unmix. VASP then calculated the cells in r²SCAN+rVV10 at one k-point, without spin. A cell counts as relaxed if no force is over 0.15 eV/Å. A learned potential proposes how the ions follow a strain or a field, and directions in which it slides are pinned. That can leave one cell's modulus a fifth too high. The moduli are Voigt's averages, an upper bound. Neighbours are counted within 1.32 times the cation's usual distance to its three nearest anions, and their means are over the cations. The mean bond length averages each kind of bond's median. The formation energy is from the elements' crystals and molecules, whose runs had their own cutoff and k-meshes, with no correction. The electrons' responses are plain r²SCAN's. The spectrum is of independent electrons on a finer mesh, with the empty bands raised by HSE06's shift. Tauc's line is fitted where α is 30,000 to 200,000 per cm, and no gap is given where it ends well below the cells' lowest transitions. The index is at 633 nm, from ε∞ in a finite field, with that spectrum's dispersion.", "check_against_measurements": {"summary": "Against measurements on dense films and bulk glasses of oxides and oxynitrides, this method's mean error, and its root-mean-square error in a change, were: density 1% low and 5% (45 cases); Young's modulus 18% low and 21% (29 cases); index 1% high and 3% (34 cases); dielectric constant κ 3% low and 37% (76 cases); Tauc gap 13% low and 23% (31 cases, and 1 with no value). Over amorphous materials of all sorts, they were 1% high and 2% for 50 bond lengths, and 1% high and 13% for 53 coordination numbers. No formation energy or thermal conductivity was compared.", "properties": {"density": {"bar": "met", "least_change_taken_as_resolved": "12%"}, "Young's modulus": {"bar": "missed, with an error in a change of 21% (23% among films), against a bar of 11% and 64% for predicting no change", "least_change_taken_as_resolved": "26%"}, "refractive index": {"bar": "missed, with an error in a change of 4.1% among films, against a bar of 3.5% and 19% for predicting no change", "least_change_taken_as_resolved": "7%"}, "dielectric constant κ": {"bar": "missed, with an error in a change of 37% (45% among films), against a bar of 15% and 90% for predicting no change", "least_change_taken_as_resolved": "45%"}, "Tauc gap": {"bar": "missed, with an error in a change of 23%, against a bar of 9% and 39% for predicting no change", "least_change_taken_as_resolved": "26%"}, "mean bond length": {"bar": "missed, with an error in a change of 2.7% among films, against a bar of 2% and 22% for predicting no change", "least_change_taken_as_resolved": "4%"}, "mean coordination number": {"bar": "missed, with an error in a change of 13% (15% among films), against a bar of 10% and 69% for predicting no change", "least_change_taken_as_resolved": "17%"}}}, "atoms_in_the_cell": {"Al": 14, "La": 14, "O": 60, "Si": 9}, "density_g_per_cm3": 4.499, "youngs_modulus_gpa": 94.522, "mean_coordination": 5.324, "mean_bond_length_angstrom": 2.126, "formation_energy_ev_per_atom": -3.401, "static_dielectric_constant": 13.804, "refractive_index": 1.81, "tauc_gap_ev": 6.064, "bulk_modulus_gpa": 78.931, "shear_modulus_gpa": 36.343, "electronic_dielectric_constant": 3.214, "hse06_gap_between_levels_at_gamma_ev": 5.434, "failures": [], "structure_from_the_learned_potential": {"cubic_cell_side_angstrom": 10.946, "positions_angstrom": {"Al": [[6.861, 1.19, 10.941], [5.041, 3.024, 4.422], [3.306, 4.66, 8.202], [7.437, 9.092, 8.883], [4.855, 2.804, 10.167], [1.556, 9.158, 5.952], [10.387, 8.234, 9.583], [3.395, 7.869, 0.07], [7.164, 0.883, 2.725], [10.853, 2.371, 9.836], [9.78, 7.642, 6.286], [9.847, 3.204, 3.069], [4.216, 2.46, 7.016], [4.72, 10.231, 1.638]], "La": [[7.875, 8.867, 1.119], [7.48, 0.953, 6.339], [4.586, 10.337, 8.894], [0.6, 6.442, 1.987], [2.261, 5.212, 5.222], [0.852, 1.711, 5.945], [2.556, 2.536, 2.446], [10.56, 5.376, 8.581], [5.942, 6.297, 9.936], [6.66, 5.095, 6.336], [9.982, 10.046, 4.104], [4.191, 10.739, 4.675], [4.875, 6.737, 3.165], [1.715, 10.364, 0.773]], "O": [[4.838, 3.478, 2.645], [3.917, 9.562, 0.242], [3.456, 0.391, 2.232], [0.216, 8.197, 5.374], [0.024, 1.583, 0.47], [9.236, 5.943, 6.116], [1.868, 8.073, 0.891], [0.082, 4.054, 6.362], [6.265, 8.663, 10.132], [6.401, 7.162, 5.149], [7.016, 2.496, 9.71], [8.152, 2.948, 7.291], [5.689, 2.852, 6.122], [8.527, 8.746, 5.721], [1.984, 6.02, 7.668], [8.813, 8.842, 9.916], [9.537, 4.521, 1.857], [5.593, 4.124, 0.212], [7.563, 4.97, 8.686], [8.976, 7.027, 2.52], [2.38, 0.235, 9.523], [1.086, 3.674, 9.702], [0.146, 1.233, 8.537], [6.063, 9.774, 5.852], [4.903, 9.122, 2.983], [3.228, 2.818, 0.047], [6.981, 4.931, 2.406], [6.333, 10.879, 1.346], [9.778, 0.759, 5.584], [7.778, 6.331, 0.43], [4.798, 4.836, 4.815], [7.038, 10.691, 8.329], [8.991, 3.802, 4.522], [4.416, 6.05, 7.612], [2.636, 6.424, 3.416], [1.781, 10.395, 4.719], [7.947, 10.33, 3.241], [6.999, 7.906, 7.599], [9.159, 1.633, 2.485], [10.788, 6.743, 10.412], [4.598, 3.397, 8.548], [4.068, 0.741, 7.014], [4.59, 6.859, 0.803], [5.16, 1.093, 10.369], [3.131, 5.199, 9.895], [9.467, 3.376, 9.553], [3.401, 7.934, 9.176], [6.914, 2.325, 1.51], [0.508, 2.648, 3.61], [8.51, 0.519, 0.163], [10.337, 10.299, 1.664], [2.758, 3.497, 6.952], [0.389, 9.695, 9.719], [1.188, 10.273, 7.241], [6.134, 1.477, 4.031], [1.702, 4.524, 1.218], [3.412, 2.263, 4.615], [2.963, 8.191, 6.517], [10.284, 7.654, 7.933], [0.113, 5.449, 4.197]], "Si": [[10.05, 4.778, 5.271], [6.107, 3.728, 1.684], [8.375, 5.69, 1.795], [1.031, 10.814, 8.732], [2.283, 4.118, 10.732], [3.175, 7.167, 7.764], [7.997, 3.396, 8.827], [9.721, 0.784, 1.178], [6.918, 8.425, 6.013]]}}, "structure_relaxed_by_dft": {"cubic_cell_side_angstrom": 10.927, "positions_angstrom": {"Al": [[6.861, 1.171, 10.903], [5.034, 3.013, 4.406], [3.29, 4.65, 8.185], [7.431, 9.079, 8.892], [4.887, 2.796, 10.135], [1.558, 9.14, 5.934], [10.365, 8.217, 9.589], [3.386, 7.862, 0.075], [7.171, 0.892, 2.713], [10.843, 2.371, 9.822], [9.757, 7.63, 6.287], [9.832, 3.198, 3.057], [4.202, 2.45, 7.001], [4.722, 10.229, 1.611]], "La": [[7.819, 8.826, 1.143], [7.486, 0.946, 6.323], [4.581, 10.314, 8.866], [0.6, 6.427, 1.984], [2.26, 5.186, 5.212], [0.868, 1.71, 5.943], [2.554, 2.537, 2.433], [10.527, 5.366, 8.577], [5.909, 6.289, 9.902], [6.645, 5.074, 6.323], [9.972, 10.008, 4.096], [4.183, 10.718, 4.652], [4.862, 6.727, 3.156], [1.723, 10.359, 0.761]], "O": [[4.833, 3.471, 2.639], [3.909, 9.55, 0.232], [3.46, 0.395, 2.225], [0.214, 8.176, 5.369], [0.053, 1.587, 0.482], [9.211, 5.933, 6.121], [1.861, 8.074, 0.903], [0.064, 4.031, 6.365], [6.238, 8.665, 10.126], [6.394, 7.146, 5.14], [6.966, 2.505, 9.693], [8.122, 2.944, 7.281], [5.674, 2.834, 6.104], [8.505, 8.741, 5.733], [1.976, 6.013, 7.648], [8.791, 8.812, 9.942], [9.523, 4.51, 1.839], [5.585, 4.138, 0.209], [7.545, 4.972, 8.674], [8.965, 7.022, 2.513], [2.376, 0.239, 9.499], [1.095, 3.672, 9.677], [0.141, 1.234, 8.52], [6.023, 9.752, 5.861], [4.923, 9.104, 2.945], [3.248, 2.815, 0.041], [6.977, 4.92, 2.425], [6.34, 10.865, 1.336], [9.762, 0.753, 5.559], [7.738, 6.315, 0.435], [4.778, 4.821, 4.806], [7.051, 10.683, 8.332], [8.963, 3.799, 4.503], [4.41, 6.041, 7.588], [2.631, 6.414, 3.419], [1.778, 10.376, 4.699], [7.939, 10.31, 3.235], [6.968, 7.893, 7.609], [9.14, 1.624, 2.479], [10.769, 6.725, 10.413], [4.589, 3.396, 8.521], [4.032, 0.733, 6.991], [4.582, 6.855, 0.814], [5.153, 1.073, 10.347], [3.139, 5.206, 9.874], [9.442, 3.359, 9.548], [3.395, 7.92, 9.159], [6.907, 2.321, 1.493], [0.514, 2.65, 3.603], [8.518, 0.53, 0.143], [10.343, 10.278, 1.67], [2.738, 3.48, 6.942], [0.382, 9.679, 9.706], [1.182, 10.249, 7.22], [6.126, 1.477, 4.017], [1.706, 4.519, 1.214], [3.395, 2.271, 4.609], [2.976, 8.193, 6.497], [10.251, 7.648, 7.937], [0.107, 5.44, 4.198]], "Si": [[10.021, 4.766, 5.271], [6.103, 3.726, 1.676], [8.361, 5.679, 1.791], [1.022, 10.792, 8.711], [2.299, 4.111, 10.707], [3.171, 7.158, 7.741], [7.972, 3.394, 8.818], [9.719, 0.78, 1.173], [6.896, 8.408, 6.021]]}}, "run_times": ["melt and quench on the learned potential PET-MAD-S 1.6 (with VASP's single points, to correct its pressure), 6 runs (97 to 100 atoms): 4,461 to 7,065 s each on 4 vCPUs (AMD EPYC, Intel Xeon).", "r²SCAN+rVV10 relaxation in VASP, 6 runs (97 to 100 atoms): 373 to 1,800 s each on 16 vCPUs (AMD EPYC, Intel Xeon).", "r²SCAN response to a field in VASP, 4 runs (97 to 100 atoms): 1,443 to 2,011 s each on 16 vCPUs (AMD EPYC, Intel Xeon).", "r²SCAN+rVV10 force constants in VASP, 4 runs (97 to 100 atoms): 913 to 1,250 s each on 16 vCPUs (AMD EPYC).", "r²SCAN+rVV10 elastic constants in VASP, 6 runs (97 to 100 atoms): 1,211 to 1,778 s each on 16 vCPUs (AMD EPYC, Intel Xeon).", "HSE06 levels in VASP, 4 runs (97 to 100 atoms): 272 to 330 s each on 16 vCPUs (AMD EPYC).", "r²SCAN optical spectrum in VASP, 4 runs (97 to 100 atoms): 713 to 1,124 s each on 16 vCPUs (AMD EPYC, Intel Xeon).", "r²SCAN response to a field in VASP (again, by damped steps, as the Born charges had missed their sum rule) (97 atoms): 2,501 s on 16 vCPUs (AMD EPYC)."]}